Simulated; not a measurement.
{"formula": "Ti3Sb", "space_group": "Pm-3n", "property": "relaxed structure and formation energy", "method": {"name": "r²SCAN", "program": "dft", "known_error": "On compounds other than oxides and halides in our tests, it missed measured formation enthalpies by 0.06 eV per atom and volumes by 1.6% on average."}, "notes": ["A learned potential took the relaxation's first steps, and DFT finished it. No distortion of lower symmetry was looked for, except any that an order of spins or orbitals brings, so the crystal may be unstable against one.", "The values with spin–orbit coupling rest on a further run, with no atom moved and the spins started along c. All the others leave it out.", "The hull is built from a list of measured and predicted phases of these elements, in the same method. Most of those were relaxed by a learned potential and then loosely by DFT, which in a few left the potential's cell as it was.", "In our tests the cohesive energies of 22 transition metals missed by 0.4 eV per atom on average, and a compound carries its elements' errors in proportion.", "The states at the Fermi level are averaged over about 0.1 eV.", "The formation energy is relative to ω-Ti (lower in r²SCAN than its usual form) and rhombohedral Sb.", "r²SCAN can give a metal moments that are too large, or that the real one lacks, and can choose the wrong order."], "values": {"formation_energy_eV_per_atom": -0.444, "energy_above_hull_meV_per_atom": 0, "cohesive_energy_eV_per_atom": 4.59, "band_gap_eV": 0.0, "states_at_fermi_level_per_eV_per_atom": 0.64, "unenhanced_sommerfeld_coefficient_mJ_per_K2_per_mol_of_atoms": 1.5, "density_g_per_cm3": 6.17, "volume_Å3_per_atom": 17.85, "magnetic_order": "ferromagnetic", "kind_of_order_is_decided_in_this_method": true, "net_moment_μB_per_formula_unit": 2.57, "formation_energy_with_spin_orbit_eV_per_atom": -0.442, "band_gap_with_spin_orbit_eV": 0.0, "states_at_fermi_level_with_spin_orbit_per_eV_per_atom": 0.63, "dimensions_of_bonding": 3, "is_polar": false, "nearest_neighbours_Å": {"Ti–Ti": 2.61, "Ti–Sb": 2.92}, "neighbours": {"Ti": "10 Ti (2 at 2.61 and 8 at 3.20 Å) and 4 Sb at 2.92 Å", "Sb": "12 Ti at 2.92 Å [icosahedron]"}, "lowest_mixture_of_other_formulas": [{"formula": "Ti2Sb", "space_group": "I4/mmm", "share_of_atoms": 0.75, "formation_energy_eV_per_atom": -0.546, "structure_is_from": "the Materials Project"}, {"formula": "Ti", "share_of_atoms": 0.25}], "energy_above_that_mixture_meV_per_atom": -34}, "measured": ["Measured at an unlisted temperature: a = 5.218 Å (Journal of Alloys and Compounds 349, 164, 2003; COD 1531827). The relaxed volume is 0.5% larger.", "The measured electron–phonon coupling is 0.74, from the critical and Debye temperatures, by McMillan's formula, on a polycrystal (Mandal et al., arXiv:2011.02350, 2020).", "The measured superconducting critical temperature is 6.7 K, from the magnetic susceptibility, on a polycrystal (Mandal et al., arXiv:2011.02350, 2020).", "Another published value of the superconducting critical temperature is 5.8 K (quoted by Alekseevskiĭ, Soviet Physics Uspekhi, 1968).", "Measured: band gap 0 eV (A15, a metal, no gap).", "Measured: volume 17.76 Å³/atom (diffraction)."], "structure": {"cell": {"a": 5.227}, "sites": [["Ti", "6c", 0.25, 0, 0.5], ["Sb", "2a", 0, 0, 0]], "relaxed_in": "r²SCAN", "before_relaxation": {"source": "a measured one from the Crystallography Open Database", "space_group": "Pm-3n", "cell": {"a": 5.218}, "sites": [["Ti", "6c", 0.25, 0, 0.5], ["Sb", "2a", 0, 0, 0]]}}, "notes_on_the_results": {"notes": ["Learned potentials relaxed some other structures of this formula and put them higher, and DFT didn't calculate them, so one may still be lower. The nearest are in space groups I-4, P6_3/mmc and I4/mcm, and are estimated to lie about 35, 55 and 75 meV per atom higher.", "The relaxed crystal is itself among the listed phases, one from the Materials Project, and the Materials Project or the COD lists a sample in its space group."]}, "run_times": {"relaxation_and_ground_state": ["r²SCAN single point, 8 runs (8 atoms): from 6 s (54 k-points, spin-polarised) to 3.4 min (500 k-points, spin-polarised, light settings) on 4 vCPUs, summing to 7.5 min.", "r²SCAN single point, 8 runs (spin-polarised): from 14 s (16 atoms, 6×6×6 k-mesh, light settings) to 1.7 min (8 atoms, 500 k-points, light settings) on 16 vCPUs, summing to 5.7 min.", "r²SCAN relaxation (8 atoms, 256 k-points, spin-polarised, 5 steps): 39 s on 4 vCPUs (AMD EPYC).", "r²SCAN relaxation, 2 runs (16 atoms, 175 k-points, spin-polarised): 75 s (5 steps) and 4.1 min (6 steps) on 16 vCPUs (AMD EPYC).", "r²SCAN relaxation, with its SCF unconverged (16 atoms, 175 k-points, spin-polarised): 37 s on 16 vCPUs (AMD EPYC).", "r²SCAN single point with band energies, 2 runs (8 atoms, 864 k-points, bands at 78 k-points, spin-polarised): 19 to 29 s each on 16 vCPUs (Intel Xeon).", "r²SCAN single point with density of states (8 atoms, 128 k-points, 1,024-point k-mesh for the density of states, spin-polarised): 15 s on 4 vCPUs (Intel Xeon 6975P-C).", "r²SCAN+SOC single point with density of states (8 atoms, 128 k-points, 1,024-point k-mesh for the density of states): 2.4 min on 4 vCPUs (AMD EPYC 9R45).", "Together these used 4.0 vCPU-hours."]}}